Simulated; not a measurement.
{"formula": "Sr3Ag2In3", "space_group": "Cmcm", "property": "optical response and colour of a metal", "method": {"name": "r²SCAN", "program": "dft", "known_error": "In our tests on 21 metals, its reflectance near 633 nm missed the measured one by 4 percentage points in the median, but by 19 to 28 in copper, TiN and AuAl₂, and in an earlier test by 38 in VN."}, "notes": ["The spectrum is that of independent particles, without local fields or spin–orbit coupling. The free electrons' damping isn't calculated, but taken as 0.1 eV. The transitions between bands are smeared by 0.1 eV, and their lifetimes, which would smooth peaks and dips, are left out.", "A reflectance is a flat surface's at normal incidence, and the colour is that of its mirror reflection in daylight. They and ε are means over polarisations. The film is free-standing and has that mean ε, and the sunlight is AM1.5G. The sphere is far smaller than the wavelength, and a value for a range is a mean over photon energy.", "r²SCAN puts the filled d bands of Ag too high, so any transitions from them begin too low, in a true metal by some tenths of an eV.", "The lowest plasmon is taken as the first energy at which ε₁ rises through zero with an ε₂ under 2, or under 5 if that zero is sharp. The strongest peak of energy loss can lie far higher. Over 8 eV ε₁ often grazes zero, so the plasmon can be many eV wide, and another zero could have counted. Its energy hasn't been tested against measurement."], "values": {"unscreened_plasma_energy_of_free_electrons_eV": 2.92, "least_unscreened_plasma_energy_over_polarisations_eV": 2.18, "polarisation_of_plasmon_and_onset": "along a", "lowest_plasmon_eV": 10.32, "interband_onset_eV": null, "reflectance_percent": {"450 nm": 49, "550 nm": 60, "633 nm": 62, "650 nm": 62}, "permittivity_at_633_nm": {"ε1": -7.9, "ε2": 14}, "interband_ε2": {"0.5 eV": 82, "0.75 eV": 50, "1 eV": 27, "1.25 eV": 20, "1.5 eV": 19, "2 eV": 13, "3 eV": 6.9, "5 eV": 4.3}, "plasmonic_quality_−ε1/ε2_at_633_nm": 0.58, "colour_CIELAB": {"L*": 81, "a*": -1, "b*": 9, "C*": 9}, "sunlight_absorbed_by_an_opaque_piece_percent": 38, "daylight_through_a_10_nm_film_percent": 36, "width_of_hyperbolic_range_eV": 0.0, "absorption_of_a_small_sphere_in_water_um2_per_um3": {"400 to 700 nm": 29, "700 to 1350 nm": 6.6}, "mean_interband_ε2_from_800_to_2500_nm": 36}, "structure": {"cell": {"a": 4.992, "b": 11.383, "c": 16.654}, "sites": [["Sr", "4c", 0, 0.1237, 0.25], ["Sr", "8f", 0, 0.4099, 0.1079], ["Ag", "8f", 0, 0.2948, 0.5995], ["In", "4c", 0, 0.8259, 0.25], ["In", "8f", 0, 0.1205, 0.0388]], "relaxed_in": "r²SCAN", "starting_structure": "a calculated one from the Alexandria database"}, "ground_state": {"method": "r²SCAN", "program": "dft", "energy_above_hull_meV_per_atom": 37, "magnetic_order": "none"}, "notes_on_the_results": {"notes": ["The free electrons' plasma energy is 2.92 eV (3.4 along a, 2.2 along b and 3.0 along c). The plasmon is given for light polarised along a, where the crystal conducts best. With the transitions between bands, the lowest plasmon lies at 10.32 eV, where that polarisation's ε₁ rises through zero and ε₂, with the free electrons' part, is 0.66.", "For light polarised along a, the ε₂ of the transitions between bands is already over 1 at 0.3 eV, the lowest energy that is looked at, so no onset is given. A clear window, in which it stays under 1 just above the plasmon, is looked for only where the plasmon lies under 5 eV.", "At 633 nm, depending on the polarisation, it reflects 64% along a, 60% along b and 62% along c, a contrast of 4 points.", "Between 0.5 and 5 eV, a small sphere of it in water absorbs with its most prominent peak at 4.36 eV, where its cross-section for each volume is 102 μm² per μm³ and ε is −2.4 + 2.9i for the polarisation that absorbs most. The sphere's plasmon needs ε₁ near −3.5 and a small ε₂.", "From 0.3 eV, the lowest energy that is looked at, to 0.58 eV, ε₁ is negative for one polarisation and positive for another. But to count as hyperbolic it has to be larger in size than ε₂ in both, and no such range is 0.05 eV wide. Within that stretch it comes nearest at 0.44 eV, where ε is −40 + 88i along a, 22 + 93i along b and −53 + 105i along c."]}, "run_times": {"this_property": ["r²SCAN single point with independent-particle optics (16 atoms, 180 k-points, 268 bands, k·p interpolation between the k-points): 89 s on 16 vCPUs (AMD EPYC)."]}}